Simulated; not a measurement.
{"formula": "WMo2Se6", "space_group": "P-6m2", "property": "Bader charges", "method": {"name": "r²SCAN+rVV10, with Bader's analysis of the density", "program": "our DFT code", "known_error": "In our tests on over 100 crystals, our DFT code's and VASP's mean charges of an element differed by 0.01 e in the median, and by about 0.3 e at most, in perchlorates, where our DFT code's match a calculation with all the electrons."}, "notes": ["Sites are numbered by element in the order of the structure's list, and are given only where an element's atoms differ by 0.05 e or more.", "A Bader charge is not an oxidation state: in a salt it's usually smaller, and in an alloy it also counts how the atoms share the space.", "Our own script averages the atoms' charges, and gives any maximum of the density on a bond between two like atoms of a non-metal or metalloid to those atoms.", "The values leave out spin–orbit coupling."], "caution": "The crystal's structure or ground state is in some doubt; see the notes after the results.", "values": {"mean_charges_e": {"W": 1.17, "Mo": 1.06, "Se": -0.55}, "charges_of_unlike_sites_e": {"Se1": -0.53, "Se2": -0.53, "Se3": -0.58}, "mean_basin_volumes_Å3": {"W": 14.2, "Mo": 13.8, "Se": 25.0}}, "structure": {"cell": {"a": 3.303, "c": 20.28}, "sites": [["W", "1a", 0, 0, 0], ["Mo", "2h", "1/3", "2/3", 0.3235], ["Se", "2g", 0, 0, 0.2417], ["Se", "2g", 0, 0, 0.4052], ["Se", "2h", "1/3", "2/3", 0.0821]], "relaxed_in": "r²SCAN+rVV10", "starting_structure": "a calculated one from the Alexandria database"}, "ground_state": {"method": "r²SCAN+rVV10", "program": "our DFT code", "energy_above_hull_meV_per_atom": 9, "magnetic_order": "none"}, "notes_on_the_results": {"notes": ["The remaining notes are on the crystal's structure and ground state.", "At its size, the gap in r²SCAN+rVV10 is typically 20 to 40% too narrow, by our tests, and can be under half the real one."]}, "run_times": {"this_property": ["Our DFT code, r²SCAN+rVV10 single point with Bader charges (9 atoms, 242 k-points): 42 s on 4 vCPUs (AMD EPYC)."]}}